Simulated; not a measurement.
{"material": "amorphous SiO₂/largely crystalline HfO₂ with an oxide layer of 50% Sc and 50% V", "family": "dipole layers between amorphous silica and largely crystalline hafnia", "design": {"dopant": "Sc", "codopant": "V", "share": 50}, "added_cations_1e14_per_cm2": {"Sc": 3.63, "V": 3.63}, "method": "Learned potentials made this structure. NEP89 quenched the two films, and PET-MAD relaxed them, and then, with every mass set to 25 u, melted the middle of the stack at 5000 K, held it at 3200 K for 4.5 ps, cooled it to 1400 K in 9 ps and then to 100 K, and relaxed it. r²SCAN at 500 eV (PAW, Γ point, dipole correction) then relaxed it for up to 12 steps, towards 0.12 eV/Å. Atoms tagged 0 stayed where the potentials put them, and those tagged 2 moved as one body. The undoped stacks' and crystalline oxides' values were calculated beforehand in the DFT code, with the same PAW files. A threshold shift is the vacuum step of a blank, which is the same stack with a layer of HfO₂, less this stack's.", "check_against_measurements": "This method missed its check: for six elements, differences between mean shifts were 0.32 V off, where 0.25 was allowed and predicting no change gives 0.44. That supports a large change's direction, and not its size. The other quantities are unchecked. Measured with Sc alone, in other stacks: −0.05 V for a whole film of its oxide, with fixed charge taken out (Adachi et al., ECS Transactions 11(4), 157, 2007). No measured shift was compared for V.", "limits": "There is no silicon channel, gate metal or fixed charge, and the layer was put at the interface by hand. The potentials have no explicit long-range electrostatics. PET-MAD's energies favour large dipoles more than r²SCAN's do, so it probably exaggerates differences between layers. The slab's free faces can set its gap. The melt's height is fixed by an assumed volume for each oxide, which the added thickness mostly repeats.", "note": "This is one small glass. Its step scatters from glass to glass by 0.6 to 1.2 V, depending on the layer, so only the mean of many is a prediction. A state's shares are as the DFT code divides it among the atoms, and another division would give other shares.", "zero_of_the_shifts": "The blank only adds HfO₂ to HfO₂, which should shift nothing, yet its vacuum step lies 0.26 ± 0.05 V from that of the stack with no layer, for an unknown cause. So the zero of these shifts is unsure by about that much, and those from the blank were mostly more negative than the measured ones. This layer's mean shift is negative from the blank and positive from the stack with no layer, so the calculation doesn't show which way it moves a threshold.", "threshold_shift_of_all_cells_V": {"mean": -0.174, "standard_error": 0.071, "cells": 126, "mean_from_the_stack_with_no_layer": 0.092}, "r2SCAN": {"vacuum_step_hafnia_less_silica_eV": -0.949, "slab_gap_eV": 1.996, "highest_filled_state_shares": {"Si": 0.0, "O": 0.94, "Hf": 0.05, "Sc": 0.0, "V": 0.0}, "lowest_empty_state_shares": {"Si": 0.0, "O": 0.23, "Hf": 0.03, "Sc": 0.01, "V": 0.73}, "threshold_shift_V": -0.591, "largest_force_left_eV_per_angstrom": 0.041, "dopants": {"Sc": {"effective_coordination_number": 5.2, "oxygen_bond_angstrom": 2.114, "share_of_its_oxygens_on_Si": 0.1, "share_of_its_oxygens_on_Hf": 0.8}, "V": {"effective_coordination_number": 3.75, "oxygen_bond_angstrom": 1.717, "share_of_its_oxygens_on_Si": 0.29, "share_of_its_oxygens_on_Hf": 0.47}}, "Si_O_Si_bridges": 44, "oxygens_on_one_Si": 8, "O_O_bonds": 0}, "structure_from_the_learned_potentials": {"cell_angstrom": [10.5, 10.5, 30.0], "elements": "Si O Si O O O O Si Si Si O Si Si O O O O O Si O O O Si Si O O Si O O Si Si O Si O O O O O Si O O Si O O O O O Si Si O O O O Si Si O O O O O O Si Si O O O O Si O Si O O O Hf Hf O Hf Hf O Hf Hf O O O O O O O O O Hf Hf Hf O O O O O O O Hf Hf Hf Hf O O O O Hf O O O Hf O O Hf O O O O O Hf O O O O O Hf O O O O Hf O Hf Hf Hf Hf O O O O O Hf Sc O O O O O O O Sc O Sc O Sc V O O O V O O V O O V", "tags": "111110010000110110011101010101100001001110000101001011000001110010111011222111211211211111222111121211121212111112122212112122121112111112111221111111111111111111111111", "positions_angstrom": [[6.347, 7.28, 9.759], [5.212, 8.193, 15.643], [2.225, 4.863, 11.909], [3.448, 1.216, 12.66], [7.458, 0.488, 10.283], [4.228, 0.771, 6.301], [3.615, 0.023, 8.656], [0.13, 5.177, 9.944], [8.544, 1.323, 6.417], [1.654, 8.799, 6.922], [7.317, 7.693, 6.399], [6.32, 3.353, 6.454], [7.758, 7.4, 12.393], [7.164, 3.086, 10.235], [10.498, 6.438, 8.843], [6.958, 6.733, 11.139], [9.164, 4.644, 10.381], [3.289, 8.769, 6.752], [4.272, 9.977, 7.271], [6.025, 8.922, 9.997], [0.871, 1.677, 12.677], [8.798, 8.39, 11.619], [1.027, 1.058, 6.133], [5.78, 2.788, 9.491], [3.034, 5.487, 8.318], [5.178, 1.36, 10.021], [7.544, 6.204, 7.041], [8.525, 6.39, 13.362], [8.376, 9.32, 8.282], [4.971, 1.031, 13.171], [8.181, 3.724, 11.278], [3.107, 3.1, 7.428], [0.102, 6.146, 7.263], [7.594, 2.522, 5.869], [7.888, 10.376, 6.002], [9.037, 2.621, 12.105], [9.104, 5.886, 6.734], [1.35, 9.315, 8.463], [2.192, 1.743, 11.75], [9.838, 10.372, 10.171], [0.827, 5.507, 11.375], [2.081, 4.222, 7.963], [1.308, 1.248, 7.738], [0.946, 4.78, 6.955], [2.177, 1.953, 5.354], [2.466, 3.312, 11.531], [8.712, 1.345, 8.062], [5.962, 10.481, 10.528], [7.343, 9.203, 7.002], [6.665, 4.953, 6.461], [2.173, 2.66, 15.184], [1.139, 9.95, 5.874], [5.649, 10.498, 12.108], [4.012, 5.465, 9.637], [8.544, 0.18, 9.186], [5.803, 9.532, 7.393], [6.145, 2.661, 7.932], [0.892, 7.412, 6.613], [7.179, 6.339, 8.62], [7.208, 4.385, 12.401], [1.099, 4.001, 9.281], [9.818, 1.63, 13.09], [2.012, 0.276, 8.85], [4.918, 3.121, 5.616], [3.353, 5.674, 11.102], [10.025, 1.533, 5.772], [1.968, 0.952, 10.34], [9.929, 9.541, 11.589], [4.78, 4.036, 9.702], [3.613, 2.255, 6.127], [4.864, 6.79, 9.428], [6.62, 8.18, 13.272], [1.992, 9.632, 22.797], [8.998, 7.96, 23.927], [0.258, 5.524, 22.318], [8.914, 7.206, 18.787], [9.013, 2.63, 21.704], [9.612, 9.941, 15.04], [9.007, 4.534, 22.824], [3.488, 4.339, 18.198], [5.592, 7.807, 20.176], [7.248, 6.715, 24.055], [3.29, 2.472, 17.926], [7.267, 1.118, 21.578], [5.496, 1.568, 23.501], [0.536, 9.169, 20.385], [7.213, 8.928, 20.584], [5.482, 4.713, 18.176], [3.768, 6.492, 20.368], [5.572, 4.948, 14.441], [3.739, 0.232, 23.334], [7.24, 0.232, 23.345], [5.495, 7.968, 23.92], [7.671, 9.789, 15.772], [3.745, 3.655, 21.107], [1.12, 10.391, 15.0], [1.551, 9.943, 17.943], [3.75, 9.154, 24.637], [6.984, 6.078, 20.326], [8.998, 1.564, 23.517], [9.22, 8.248, 20.452], [0.096, 5.692, 18.533], [3.817, 0.793, 19.192], [3.758, 5.527, 22.317], [6.262, 7.483, 18.306], [1.997, 1.568, 23.499], [9.919, 9.047, 16.822], [1.987, 7.061, 22.12], [6.022, 0.478, 16.44], [3.779, 1.123, 21.528], [0.189, 6.434, 20.445], [0.178, 6.662, 16.742], [2.0, 2.58, 21.662], [5.508, 4.541, 22.814], [8.965, 4.531, 17.94], [0.237, 0.23, 23.344], [5.489, 7.06, 22.114], [3.748, 6.713, 24.058], [2.267, 5.04, 13.527], [0.244, 9.15, 24.645], [8.995, 1.858, 19.714], [9.303, 6.19, 15.187], [7.238, 9.153, 24.646], [3.645, 8.376, 13.469], [2.007, 4.538, 22.816], [0.248, 6.709, 24.064], [7.251, 3.603, 21.29], [7.263, 5.524, 22.317], [0.262, 3.638, 21.263], [0.126, 1.625, 17.39], [2.841, 4.944, 16.362], [5.497, 9.633, 22.785], [0.134, 0.665, 19.318], [1.645, 4.586, 18.876], [7.174, 5.651, 18.318], [7.918, 8.619, 17.519], [5.496, 2.603, 21.677], [1.994, 7.964, 23.926], [10.184, 8.109, 14.409], [5.527, 1.656, 19.711], [0.164, 1.098, 21.522], [9.001, 7.057, 22.119], [8.992, 9.628, 22.8], [2.246, 7.988, 20.294], [1.649, 8.755, 13.851], [8.972, 9.852, 19.026], [4.116, 0.348, 17.184], [7.899, 6.777, 16.445], [3.887, 9.178, 19.926], [9.46, 1.669, 14.674], [0.901, 9.123, 12.037], [7.225, 1.986, 16.742], [7.376, 0.579, 19.658], [8.076, 4.21, 15.097], [9.011, 2.826, 16.523], [6.516, 10.039, 18.098], [1.961, 1.068, 16.57], [6.692, 3.931, 14.015], [1.968, 1.462, 19.823], [1.723, 7.327, 18.488], [5.072, 0.073, 14.518], [1.138, 8.343, 17.131], [9.365, 0.045, 12.841], [5.836, 2.313, 13.645], [5.161, 8.704, 14.142], [0.18, 4.493, 15.346], [2.174, 8.171, 15.896], [1.886, 4.287, 15.109]]}, "structure_after_r2SCAN": {"cell_angstrom": [10.5, 10.5, 30.0], "elements": "Si O Si O O O O Si Si Si O Si Si O O O O O Si O O O Si Si O O Si O O Si Si O Si O O O O O Si O O Si O O O O O Si Si O O O O Si Si O O O O O O Si Si O O O O Si O Si O O O Hf Hf O Hf Hf O Hf Hf O O O O O O O O O Hf Hf Hf O O O O O O O Hf Hf Hf Hf O O O O Hf O O O Hf O O Hf O O O O O Hf O O O O O Hf O O O O Hf O Hf Hf Hf Hf O O O O O Hf Sc O O O O O O O Sc O Sc O Sc V O O O V O O V O O V", "tags": "111110010000110110011101010101100001001110000101001011000001110010111011222111211211211111222111121211121212111112122212112122121112111112111221111111111111111111111111", "positions_angstrom": [[6.322, 7.286, 9.72], [5.206, 8.194, 15.519], [2.237, 4.889, 11.926], [3.374, 1.174, 12.6], [7.463, 0.458, 10.297], [4.228, 0.771, 6.301], [3.615, 0.023, 8.656], [0.134, 5.184, 9.945], [8.544, 1.323, 6.417], [1.654, 8.799, 6.922], [7.317, 7.693, 6.399], [6.32, 3.353, 6.454], [7.804, 7.392, 12.289], [7.197, 3.072, 10.164], [10.498, 6.438, 8.843], [6.912, 6.746, 11.099], [9.162, 4.669, 10.374], [3.289, 8.769, 6.752], [4.272, 9.977, 7.271], [6.015, 8.925, 9.916], [0.806, 1.713, 12.593], [8.829, 8.366, 11.473], [1.027, 1.058, 6.133], [5.782, 2.802, 9.482], [3.034, 5.487, 8.318], [5.192, 1.368, 9.997], [7.544, 6.204, 7.041], [8.584, 6.294, 13.147], [8.376, 9.32, 8.282], [4.898, 0.984, 13.07], [8.149, 3.755, 11.234], [3.107, 3.1, 7.428], [0.102, 6.146, 7.263], [7.594, 2.522, 5.869], [7.888, 10.376, 6.002], [8.962, 2.655, 12.094], [9.104, 5.886, 6.734], [1.35, 9.315, 8.463], [2.148, 1.775, 11.712], [9.868, 10.405, 10.106], [0.842, 5.523, 11.364], [2.081, 4.222, 7.963], [1.308, 1.248, 7.738], [0.946, 4.78, 6.955], [2.177, 1.953, 5.354], [2.474, 3.338, 11.536], [8.712, 1.345, 8.062], [5.951, 10.466, 10.47], [7.343, 9.203, 7.002], [6.665, 4.953, 6.461], [2.198, 2.612, 15.053], [1.139, 9.95, 5.874], [5.568, 10.428, 12.03], [4.009, 5.475, 9.636], [8.544, 0.18, 9.186], [5.803, 9.532, 7.393], [6.145, 2.661, 7.932], [0.892, 7.412, 6.613], [7.179, 6.339, 8.62], [7.086, 4.406, 12.282], [1.097, 4.003, 9.28], [9.762, 1.617, 13.002], [2.012, 0.276, 8.85], [4.918, 3.121, 5.616], [3.37, 5.689, 11.106], [10.025, 1.533, 5.772], [1.952, 0.994, 10.304], [9.947, 9.53, 11.492], [4.79, 4.05, 9.709], [3.613, 2.255, 6.127], [4.844, 6.802, 9.379], [6.738, 8.199, 13.23], [1.791, 9.477, 22.5], [8.797, 7.806, 23.631], [0.058, 5.369, 22.022], [8.744, 7.089, 18.508], [8.812, 2.488, 21.431], [9.553, 9.89, 14.896], [8.807, 4.38, 22.528], [3.356, 4.22, 18.394], [5.432, 7.683, 19.886], [7.048, 6.561, 23.758], [3.13, 2.4, 17.854], [7.07, 0.991, 21.288], [5.295, 1.414, 23.205], [0.355, 9.027, 20.118], [7.024, 8.771, 20.328], [5.32, 4.59, 17.962], [3.559, 6.276, 20.046], [5.46, 4.924, 14.319], [3.538, 0.078, 23.038], [7.039, 0.078, 23.049], [5.295, 7.814, 23.624], [7.596, 9.776, 15.595], [3.548, 3.552, 20.648], [1.082, 10.319, 14.84], [1.482, 9.826, 17.743], [3.55, 9.0, 24.341], [6.812, 5.935, 20.043], [8.798, 1.41, 23.221], [9.03, 8.105, 20.179], [-0.053, 5.605, 18.263], [3.626, 0.676, 18.956], [3.558, 5.372, 22.021], [6.113, 7.341, 18.027], [1.797, 1.414, 23.203], [9.822, 8.962, 16.65], [1.786, 6.907, 21.824], [5.915, 0.429, 16.275], [3.592, 1.034, 21.26], [-0.019, 6.31, 20.18], [0.072, 6.598, 16.476], [1.77, 2.42, 21.375], [5.308, 4.386, 22.518], [8.83, 4.436, 17.682], [0.037, 0.076, 23.048], [5.288, 6.906, 21.818], [3.547, 6.559, 23.761], [2.247, 5.09, 13.536], [0.043, 8.996, 24.349], [8.835, 1.749, 19.436], [9.233, 6.035, 15.006], [7.037, 8.999, 24.349], [3.677, 8.305, 13.327], [1.807, 4.384, 22.519], [0.048, 6.555, 23.768], [7.057, 3.465, 20.995], [7.063, 5.37, 22.02], [0.058, 3.49, 20.998], [0.012, 1.478, 17.169], [2.685, 4.842, 16.397], [5.296, 9.479, 22.489], [-0.045, 0.507, 19.05], [1.406, 4.45, 18.715], [7.006, 5.516, 18.036], [7.744, 8.49, 17.249], [5.325, 2.445, 21.389], [1.794, 7.809, 23.629], [10.14, 8.104, 14.206], [5.353, 1.529, 19.45], [-0.033, 0.965, 21.246], [8.8, 6.903, 21.823], [8.791, 9.473, 22.503], [2.071, 7.873, 20.038], [1.621, 8.683, 13.718], [8.771, 9.732, 18.784], [3.961, 0.317, 16.94], [7.78, 6.677, 16.158], [3.726, 9.022, 19.704], [9.396, 1.602, 14.575], [0.928, 9.138, 11.906], [7.155, 1.878, 16.685], [7.206, 0.511, 19.341], [7.964, 4.125, 14.93], [8.952, 2.722, 16.399], [6.31, 9.881, 17.872], [1.912, 1.011, 16.353], [6.572, 3.901, 13.876], [1.765, 1.288, 19.598], [1.558, 7.212, 18.249], [4.998, 0.017, 14.394], [1.04, 8.265, 16.898], [9.339, 0.034, 12.707], [5.761, 2.271, 13.517], [5.178, 8.657, 13.996], [0.097, 4.34, 15.266], [2.134, 8.053, 15.713], [1.843, 4.237, 15.088]]}, "run_times": ["melt and quench of 2 cells with the learned potential PET-MAD, 64 runs (168 atoms): 1,994 to 5,073 s each on 4 vCPUs (AMD EPYC, Intel Xeon).", "r²SCAN relaxation, 128 runs (168 atoms): 128 to 999 s each on 16 vCPUs (AMD EPYC, Intel Xeon).", "HSE06 single point, 4 runs (168 atoms): 721 to 1,553 s each on 16 vCPUs (AMD EPYC, Intel Xeon)."]}